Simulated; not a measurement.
{"formula": "Pu2C2Cl", "space_group": "C2/c", "property": "relaxed structure and formation energy", "method": {"name": "r²SCAN", "program": "dft", "known_error": "On compounds of Pa to Cm in our tests, with or without rVV10, it missed over 50 measured formation enthalpies by 0.07 to 0.08 eV per atom and 147 volumes by 2.2% on average."}, "notes": ["A learned potential took the relaxation's first steps, and DFT finished it. No distortion of lower symmetry was looked for, except any that an order of spins or orbitals brings, so the crystal may be unstable against one.", "The values with spin–orbit coupling rest on a further run, with no atom moved and the spins started along c. All the others leave it out. With Pa to Cm we haven't tested the coupling's effect on the formation energy against measurement, and it can differ much between functionals and between programs.", "The hull is built from a list of measured and predicted phases of these elements, in the same method. Most of those were relaxed by a learned potential and then loosely by DFT, which in a few left the potential's cell as it was.", "In our tests the cohesive energies of Th to Cm missed by up to 1 eV per atom.", "The density takes Pu's mass number as 244.", "The states at the Fermi level are averaged over about 0.1 eV.", "Our list of phases has no other structure of this formula, so none was compared.", "A partly filled 5f shell has several states in r²SCAN, and a calculation can end in one that is up to 0.1 eV per atom above the lowest, with another gap and another ranking of the magnetic orders. In our tests, r²SCAN's volumes for metals with moments on plutonium ran from 6% too small to 10% too large.", "The moments on plutonium are the spins alone, without the orbital moment, which opposes the spin and is usually as large or larger. The real moments on plutonium, and their order, may be quite different, and in many such metals they vanish. With five 5f electrons plutonium's real moment is about 1 μB at most, and with six it is zero, so a larger spin here doesn't mean a larger real moment.", "Plutonium has no stable isotope, so this crystal is radioactive.", "DFT can miss strong correlation in the 5f bands of plutonium, so the real states at the Fermi level may be quite different.", "r²SCAN can give a metal moments that are too large, or that the real one lacks, and can choose the wrong order."], "structure": {"cell": {"a": 14.67, "b": 3.951, "c": 6.351, "beta": 100.99}, "sites": [["Pu", "8f", 0.1482, 0.1813, 0.1495], ["C", "8f", 0.2205, 0.3683, 0.5282], ["Cl", "4e", 0, 0.7018, 0.25]], "relaxed_in": "r²SCAN", "before_relaxation": {"source": "a calculated one from the Alexandria database", "space_group": "C2/c", "cell": {"a": 14.331, "b": 3.986, "c": 6.272, "beta": 99.88}, "sites": [["Pu", "8f", 0.1492, 0.1807, 0.1546], ["C", "8f", 0.2217, 0.3781, 0.5283], ["Cl", "4e", 0, 0.6965, 0.25]]}}, "values": {"formation_energy_eV_per_atom": -0.985, "energy_above_hull_meV_per_atom": 0, "cohesive_energy_eV_per_atom": 5.59, "band_gap_eV": 0.0, "states_at_fermi_level_per_eV_per_atom": 0.74, "unenhanced_sommerfeld_coefficient_mJ_per_K2_per_mol_of_atoms": 1.76, "density_g_per_cm3": 10.07, "volume_Å3_per_atom": 18.07, "magnetic_order": "antiferromagnetic", "kind_of_order_is_decided_in_this_method": true, "net_moment_μB_per_formula_unit": 0.0, "formation_energy_with_spin_orbit_eV_per_atom": -0.969, "band_gap_with_spin_orbit_eV": 0.0, "states_at_fermi_level_with_spin_orbit_per_eV_per_atom": 0.82, "dimensions_of_bonding": 3, "is_polar": false, "nearest_neighbours_Å": {"C–C": 1.37, "Pu–C": 2.28, "Pu–Cl": 3.04}, "neighbours": {"Pu": "5 C at 2.28 to 2.71 Å, 3 Cl (1 at 3.04, 1 at 3.05 and 1 at 3.15 Å) and 2 Pu at 3.48 Å", "C": "1 C at 1.37 Å and 5 Pu at 2.28 to 2.71 Å", "Cl": "6 Pu (2 at 3.04, 2 at 3.05 and 2 at 3.15 Å)"}, "lowest_mixture_of_other_formulas": [{"formula": "Pu2CCl", "space_group": "R-3m", "share_of_atoms": 0.4, "formation_energy_eV_per_atom": -1.131, "structure_is_from": "Alexandria"}, {"formula": "PuC2", "space_group": "C2/m", "share_of_atoms": 0.3, "formation_energy_eV_per_atom": -0.261, "structure_is_from": "the Materials Project"}, {"formula": "PuCCl", "space_group": "C2/m", "share_of_atoms": 0.3, "formation_energy_eV_per_atom": -1.329, "structure_is_from": "OQMD"}], "energy_above_that_mixture_meV_per_atom": -56}, "notes_on_the_results": {"notes": ["Through its 5 C and 3 Cl, Pu shares faces with 4 Pu, edges with 10 Pu, and corners with 3 Pu.", "The formation energy is relative to distorted δ-Pu (not its usual form, antiferromagnetic in r²SCAN, unlike the real metal), graphite and Cl₂ molecules.", "The relaxed crystal is itself among the listed phases, one built by analogy with a form of Ce₂C₂Cl."]}, "run_times": {"relaxation_and_ground_state": ["The learned potential PET-OMat, first guess at the structure, which DFT may not use (10 atoms): 6 s on 4 vCPUs (Intel Xeon).", "r²SCAN single point (10 atoms, 72 k-points, spin-polarised): 6.1 min on 4 vCPUs (Intel Xeon).", "r²SCAN single point, 15 runs (spin-polarised): from 31 s (10 atoms, 240 k-points, light settings) to 11 min (20 atoms, 120 k-points, light settings) on 16 vCPUs, summing to 50 min.", "r²SCAN relaxation, 4 runs (spin-polarised): from 3.1 min (10 atoms, 225 k-points, 7 steps) to 6.5 min (10 atoms, 225 k-points, 9 steps) on 16 vCPUs (Intel Xeon), summing to 20 min.", "r²SCAN single point with band energies (10 atoms, 540 k-points, bands at 333 k-points, spin-polarised): 5.4 min on 16 vCPUs (Intel Xeon).", "r²SCAN single point with density of states (10 atoms, 135 k-points, 1,080-point k-mesh for the density of states, spin-polarised): 93 s on 16 vCPUs (Intel Xeon).", "r²SCAN+SOC single point with density of states (10 atoms, 135 k-points, 1,080-point k-mesh for the density of states): 11 min on 16 vCPUs (AMD EPYC).", "Together these used 24 vCPU-hours."]}}